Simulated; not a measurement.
{"formula": "Rb3NpSb2Te6", "space_group": "C2/m", "property": "orbital make-up of the electronic states", "method": {"name": "r²SCAN+rVV10, with Löwdin's projections of the states", "program": "our DFT code", "known_error": "In our tests on 61 crystals, our DFT code and VASP agreed within 0.05 eV on a centre and 1 point on a share nine times in ten, but another choice of orbitals often changes a share by 10 to 60% of itself, and typically moves a centre by 0.1 eV, or by 0.3 for an early metal's d and 0.7 for a metal's p."}, "notes": ["Our DFT code projects the states on free atoms' orbitals, made orthogonal by Löwdin's method, and our own script averages over energy, so counts and shares are approximate.", "A shell's centre is the mean energy of the middle 80% of its filled states, over all its element's atoms, and its marks are the means around their 10% and 90% points. Its count includes its share of the bonds, so a formally empty shell has one too.", "Energies are from the valence-band top, and states are counted down to −12 eV, or −17 for Rb 4p, Np 6d, Sb 5s, Sb 5p, Te 5s and Te 5p. A shell may have gaps between its marks, so its centre is a mean and needn't be a level. Weight in a distant band can pull a mark far out, and the centre too.", "In reality the 5f states of Np are much changed by spin–orbit coupling and by correlation, which are left out, so their figures are only a rough guide.", "The shares of the highest filled and the lowest empty state are means over any states that are degenerate with them. Those within 0.3 eV can differ, since a flatter band nearby can outweigh that state.", "The rest of the states lies in shells that aren't named, such as most elements' outer s, or in no orbital, as between the atoms. Most metals' empty p shells aren't projected on, so their neighbours' counts and shares take in part of that weight.", "The d shell of Np is wide enough to take in part of the neighbours' states, so its weight in the filled states can be too high.", "These states are calculated without spin–orbit coupling, which would split Rb 4p, Sb 5p and Te 5p.", "The remaining notes are on the crystal's structure and ground state.", "A partly filled 5f shell has several states in r²SCAN, and a calculation can end in one that is up to 0.1 eV per atom above the lowest, with another gap and another ranking of the magnetic orders.", "The ground state's moments on neptunium are the spins alone, without the orbital moments that spin–orbit coupling brings. The real moments on neptunium, and their order, may be quite different, or they may vanish.", "With moments on an open 5f shell, the gap in r²SCAN+rVV10 was typically one to two thirds of HSE06's in our tests, both without spin–orbit coupling, which may narrow them.", "With spin–orbit coupling a gap in r²SCAN+rVV10 is usually too narrow, so it needn't be nearer the real one than the gap without.", "r²SCAN+rVV10 can choose the wrong magnetic order, or give one to a crystal that really has none."], "caution": "The crystal's structure or ground state is in some doubt; see the notes after the results.", "structure": {"cell": {"a": 7.848, "b": 13.593, "c": 8.854, "beta": 107.21}, "sites": [["Rb", "2a", 0, 0, 0], ["Rb", "4g", 0, 0.3356, 0], ["Np", "2d", 0, 0.5, 0.5], ["Sb", "4h", 0, 0.167, 0.5], ["Te", "4i", 0.2266, 0, 0.7013], ["Te", "8j", 0.2378, 0.3298, 0.7023]], "relaxed_in": "r²SCAN+rVV10", "starting_structure": "a calculated one from the Alexandria database"}, "values": {"filled_shells": {"Rb 4p": {"electrons_per_atom": 6.0, "centre_eV": -11.54, "lower_mark_eV": -11.8, "upper_mark_eV": -11.1}, "Np 6d": {"electrons_per_atom": 1.9, "centre_eV": null, "lower_mark_eV": null, "upper_mark_eV": -0.9}, "Np 5f": {"electrons_per_atom": 4.2, "centre_eV": -0.32, "lower_mark_eV": -1.3, "upper_mark_eV": 0.0}, "Sb 5s": {"electrons_per_atom": 2.0, "centre_eV": -8.48, "lower_mark_eV": -11.7, "upper_mark_eV": -1.3}, "Sb 5p": {"electrons_per_atom": 2.6, "centre_eV": null, "lower_mark_eV": null, "upper_mark_eV": -2.3}, "Te 5s": {"electrons_per_atom": 1.8, "centre_eV": -10.52, "lower_mark_eV": -11.8, "upper_mark_eV": -8.3}, "Te 5p": {"electrons_per_atom": 4.7, "centre_eV": -1.91, "lower_mark_eV": -3.9, "upper_mark_eV": -0.8}}, "shares_within_0.3_eV_of_the_valence_band_top_percent": {"Np 5f": 76, "Te 5p": 20, "Sb 5s": 1, "Sb 5p": 1, "the rest": 2}, "shares_within_0.3_eV_of_the_conduction_band_bottom_percent": {"Sb 5p": 44, "Te 5p": 20, "Np 5f": 11, "Np 6d": 9, "Te 5s": 6, "the rest": 10}, "shares_of_the_highest_filled_state_percent": {"Np 5f": 74, "Te 5p": 23, "Sb 5p": 1, "the rest": 2}, "shares_of_the_lowest_empty_state_percent": {"Sb 5p": 46, "Te 5p": 22, "Te 5s": 10, "Np 5f": 9, "the rest": 13}}, "ground_state": {"method": "r²SCAN+rVV10", "program": "our DFT code", "energy_above_hull_meV_per_atom": 6, "magnetic_order": "antiferromagnetic"}, "notes_on_the_results": {"notes": ["Part of Np 6d lies far down, among the s bands, which pull its lower mark down to −10.6 eV, and can pull its centre too, which comes out at −3.03 eV, so neither is given as a value.", "Part of Sb 5p lies far down, among the s bands, which pull its lower mark down to −8.6 eV, and can pull its centre too, which comes out at −3.67 eV, so neither is given as a value.", "The highest energy at which Rb 4p holds most of the states is −11.23 eV, with no empty range between that and the next filled states.", "The remaining notes are on the crystal's structure and ground state.", "The spins lie 7.8 Å or more apart and hardly couple, so they would be paramagnetic at all but the lowest temperatures.", "The ground state's band edges weren't searched for again with spin–orbit coupling, so its gap with that may be too wide."]}, "run_times": {"this_property": ["Our DFT code, r²SCAN+rVV10 single point with density of states (24 atoms, 36 k-points, 245-point k-mesh for the density of states, spin-polarised): 7.0 min on 16 vCPUs (Intel Xeon)."]}}